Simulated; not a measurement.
{"formula": "LaFeGa3", "space_group": "Pm-3m", "property": "electric field gradients and quadrupole couplings", "method": {"name": "r²SCAN", "program": "dft", "known_error": "In our tests on 74 crystals, none a known magnet or with a U, 83 quadrupole couplings lay typically 10% from the measured ones, but small ones can be far off, and in four salts with nearly degenerate d orbitals Fe's Mössbauer splittings were mostly 1.6 to 3 times too large."}, "notes": ["The gradients are for atoms at rest. Vzz is the tensor's principal value of largest size. A coupling is the size of eQVzz/h, for the isotope's tabulated quadrupole moment Q (Stone, IAEA, INDC(NDS)-0833, 2021).", "The gradients are those of the magnetic state, whose order, uneven filling of the orbitals or slight distortion can give a site a gradient or an asymmetry that the structure's symmetry forbids. Where it makes a site's atoms differ, the largest is given. An NQR line leaves out the hyperfine field of that order, which would split it.", "The remaining notes are on the crystal's structure and ground state.", "r²SCAN puts the magnetic metals Cr, Fe and Co too low in energy beside many of their compounds, so one that has been made can seem unstable, most of all where that element is among its competing phases.", "r²SCAN can give a metal moments that are too large, or that the real one lacks, and can choose the wrong order."], "caution": "Some of these results are doubtful; see the notes after them.", "values": {"sites": {"La": {"Vzz_1e21_V_per_m2": -0.34, "asymmetry": 0.0, "isotope": "139La", "quadrupole_coupling_size_MHz": 1.69, "highest_NQR_line_MHz": 0.362}, "Fe": {"Vzz_1e21_V_per_m2": 0.88, "asymmetry": 0.0}, "Ga": {"Vzz_1e21_V_per_m2": -13.2, "asymmetry": 0.08, "Vzz_axis": "along ⟨100⟩ (towards a neighbouring Fe)", "isotope": "69Ga", "quadrupole_coupling_size_MHz": 54.4, "highest_NQR_line_MHz": 27.3}}}, "structure": {"cell": {"a": 4.617}, "sites": [["La", "1a", 0, 0, 0], ["Fe", "1b", 0.5, 0.5, 0.5], ["Ga", "3c", 0, 0.5, 0.5]], "relaxed_in": "r²SCAN", "starting_structure": "a calculated one from the Alexandria database"}, "ground_state": {"method": "r²SCAN", "program": "dft", "energy_above_hull_meV_per_atom": 152, "magnetic_order": "antiferromagnetic"}, "notes_on_the_results": {"notes": ["Among the atoms of Ga, Vzz lies along 3 different directions.", "By Löwdin's projections, Ga's p orbital along the axis of Vzz holds 0.81 electrons, and the two across it 0.65 each on average. These counts move charge from anions to cations, so they compare only between sites with like neighbours, and to about 0.03 electron. In our tests an imbalance of under 0.2 electron followed the gradient poorly.", "At La and Fe, a coarser mesh of k-points may change the gradient by up to a quarter, or by 0.04 × 10²¹ V/m² where it is small.", "The remaining notes are on the crystal's structure and ground state.", "In its magnetic order, a distortion strains the crystal by up to 0.3%, which is averaged out in the structure that is given."]}, "run_times": {"this_property": ["r²SCAN single point with electric field gradients, 2 runs (10 atoms, spin-polarised): 28 s (968 k-points) and 55 s (1,944 k-points) on 16 vCPUs (AMD EPYC).", "r²SCAN single point (10 atoms, 486 k-points, spin-polarised): 18 s on 16 vCPUs (AMD EPYC).", "Together these used 27 vCPU-minutes."]}}